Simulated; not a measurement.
{"formula": "PdB2O4", "space_group": "I-42d", "property": "point defect", "of": {"defect": "O vacancy", "site": ["O", "8d", 0.2487, 0.25, 0.125]}, "method": {"name": "HSE06 supercell at one k-point, with the atoms held where r²SCAN left them after a search in PBEsol, and corrected for its size", "program": "VASP 6.6.1, with our DFT code for the band gap and the permittivities, and pydefect 0.10.1 for the correction", "known_error": "Seven anion vacancies' levels were 0.5 eV from measured ones on average."}, "notes": ["In such a compound of Pd, HSE06's gap may be too wide as well as too narrow, and the levels' depths err with it.", "The remaining notes are on the crystal's structure and ground state.", "In our tests on compounds of Rh, Ir, Pd, Pt or Au with oxygen or a halogen, the gap in r²SCAN was typically 30 to 50% narrower than HSE06's, which may itself be too wide."], "caution": "Some of these results are doubtful; see the notes after them.", "structure": {"cell": {"a": 11.685, "c": 5.709}, "sites": [["Pd", "4a", 0, 0, 0], ["Pd", "8d", 0.4196, 0.25, 0.125], ["B", "8d", 0.9992, 0.25, 0.125], ["B", "16e", 0.1483, 0.6846, 0.4465], ["O", "8d", 0.2487, 0.25, 0.125], ["O", "8d", 0.5893, 0.25, 0.125], ["O", "16e", 0.0698, 0.6625, 0.248], ["O", "16e", 0.0736, 0.1872, 0.2913]], "relaxed_in": "r²SCAN", "starting_structure": "a measured one from the Crystallography Open Database"}, "values": {"host_band_gap_eV": 2.92, "stable_charges": [2, 1, 0], "further_charges_may_be_stable": true, "transition_levels": [{"charges": "+2/+1", "above_valence_band_eV": 0.71, "below_conduction_band_eV": 2.21}, {"charges": "+1/0", "above_valence_band_eV": 2.86, "below_conduction_band_eV": 0.07}]}, "ground_state": {"method": "r²SCAN", "program": "our DFT code", "energy_above_hull_meV_per_atom": 0, "magnetic_order": "none"}, "notes_on_the_results": {"notes": ["Charges from +2 to 0 were calculated, in a supercell of 126 atoms whose images lie 11.7 Å apart. There, at one mean-value k-point, away from Γ, VASP relaxed nine defect structures with PBEsol, and then, with r²SCAN, the best at each charge that the defect held. A relaxation stops, often at its first step in the second functional, once it is predicted to gain under 4 meV more in the first or 8 meV in the second, and that gain is counted. One that runs out of steps may have up to 50 meV left. The size correction (after Kumagai and Oba) uses a static permittivity of 6.3 to 6.5 by axis. Of three sites it is on the one that is lowest at a charge of +2, by 0.42 and 0.96 eV in PBEsol. Its other charges were started only there, and on another site its levels may differ. Of the four sites that O has, only three were calculated.", "VASP then ran HSE06 on three of the defect's structures and on the perfect cell, with the atoms held. Those are the states that were stable in r²SCAN or might become so, and the hybrid hasn't tested any other charge. The valence-band top is the perfect cell's highest level, moved by r²SCAN's step from its k-point to the true top, and the gap of 2.9 eV is HSE06's by our DFT code.", "As the Fermi level rises through the gap, the defect's charge goes from +2 to +1, then 0. (+2/+1) lies 0.71 eV above the valence-band top and 2.21 eV below the conduction-band bottom. (+1/0) lies 2.86 eV above the valence-band top and 0.07 eV below the conduction-band bottom. No negative state was found to be stable in the gap.", "Counting from the valence-band top, the study from r²SCAN's energies, in the same gap, has (+2/+1) at 0.83 eV; (+1/0) at 2.34 eV.", "At a charge of +2, its 2 nearest B (at first 1.46 Å away) move about 0.45 Å outwards. At a charge of +1, with one unpaired electron and 84% of the atoms' spin on one Pd, its 2 nearest B (at first 1.46 Å away) move about 0.45 Å outwards. At a charge of 0, its 2 nearest B (at first 1.46 Å away) move about 0.2 Å outwards.", "No run was made at a negative charge, since the search stops where PBEsol shows no level of the defect's own for more electrons, so such a state isn't ruled out."]}, "run_times": {"this_property": ["Our DFT code, r²SCAN single point (42 atoms, 24 k-points): 22 s on 4 vCPUs (Intel Xeon).", "Our DFT code, HSE06 single point with band energies (42 atoms, 45 k-points, bands at 2 k-points): 4.4 min on 16 vCPUs (Intel Xeon).", "Our DFT code, r²SCAN single point with band energies (42 atoms, 45 k-points, bands at 4 k-points): 27 s on 4 vCPUs (Intel Xeon).", "Our DFT code, r²SCAN DFPT Γ-point phonons, permittivity and Born charges with their ground state (42 atoms, 81 k-points, further k-points of its own for the field's response): 5.7 min on 16 vCPUs (AMD EPYC).", "pydefect, finite-size charge corrections, 10 runs: 1 to 3 s each on 4 vCPUs, summing to 21 s.", "Its runs, timed or not, include those on the perfect crystal, and the semilocal search for the defect's structures."]}}